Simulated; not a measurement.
{"formula": "Li3CrF6", "space_group": "Pna2_1", "property": "spontaneous polarisation and its reversal", "method": {"name": "r²SCAN+U (U = 1 eV on Cr), by the Berry phase along a path from a relaxed non-polar structure, at 0 K", "program": "The DFT code, with our own scripts for that structure, the path, the branch and the barrier", "known_error": "In our tests on 22 ferroelectric phases, the polarisation at 0 K was typically 28% from the one measured at finite temperature and usually too high, by half or more in all five with barriers under 5 meV per atom. At worst it was 6.6 times the measured one in SrBi₂Ta₂O₉ and 3.5 times in Sn₂P₂S₆, or 1.9 and 2.3 times other published values, which we took up only after seeing those misses. No measurement tests the barrier or the field."}, "notes": ["The reference was relaxed with its symmetry held, and is given with its own axes, origin and order of sites.", "The reference is the top of the path. Another route could be easier.", "The remaining notes are on the crystal's structure and ground state.", "In our tests on five chlorides and bromides, the gap in r²SCAN with a U was up to 1.5 eV too narrow. We have tested no fluoride, whose gap may be several eV too narrow.", "r²SCAN+U can choose the wrong magnetic order, or give one to a crystal that really has none."], "caution": "The crystal's structure or ground state is in some doubt; see the notes after the results.", "structure": {"cell": {"a": 9.499, "b": 8.376, "c": 4.97}, "sites": [["Li", "4a", 0.1017, 0.0521, 0], ["Li", "4a", 0.1256, 0.6397, 0.4911], ["Li", "4a", 0.1491, 0.4492, 0.9968], ["Cr", "4a", 0.1286, 0.2606, 0.4975], ["F", "4a", 0.0101, 0.4167, 0.6733], ["F", "4a", 0.022, 0.2559, 0.1714], ["F", "4a", 0.0229, 0.0924, 0.6528], ["F", "4a", 0.23, 0.4398, 0.3513], ["F", "4a", 0.2397, 0.2666, 0.8167], ["F", "4a", 0.249, 0.1111, 0.3167]], "relaxed_in": "r²SCAN+U (U = 1 eV on Cr)", "starting_structure": "a calculated one from the Materials Cloud three-dimensional crystals database, as copied in the data set Massive Atomic Diversity"}, "values": {"spontaneous_polarisation_μC_per_cm2": 0, "switching_barrier_upper_bound_meV_per_atom": 13.1, "polar_well_depth_upper_bound_meV_per_atom": 13.1, "ideal_switching_field_upper_bound_MV_per_cm": null, "reference_band_gap_eV": 4.18, "reference_energy_above_the_crystal_meV_per_atom": 13.1, "reference_structure": {"space_group": "P2/c", "cell": {"a": 4.98, "b": 8.31, "c": 9.698, "beta": 92.6}, "sites": [["Li", "2a", 0, 0, 0], ["Li", "2e", 0, 0.2075, 0.25], ["Li", "2e", 0, 0.7906, 0.25], ["Li", "2f", 0.5, 0.6088, 0.25], ["Li", "4g", 0.4927, 0.2992, 0.0226], ["Cr", "2c", 0, 0.5, 0], ["Cr", "2f", 0.5, 0.9868, 0.25], ["F", "4g", 0.1526, 0.3277, 0.3983], ["F", "4g", 0.1778, 0.3502, 0.8812], ["F", "4g", 0.184, 0.0132, 0.8507], ["F", "4g", 0.3206, 0.1416, 0.1324], ["F", "4g", 0.326, 0.4896, 0.1104], ["F", "4g", 0.3343, 0.1805, 0.6398]]}}, "ground_state": {"method": "r²SCAN+U", "program": "dft", "energy_above_hull_meV_per_atom": 0, "magnetic_order": "antiferromagnetic", "kind_of_order_is_decided_in_this_method": false}, "notes_on_the_results": {"notes": ["The polarisation is under 0.3 μC/cm², which the calculation doesn't resolve, and is given as 0. The polarisation is the change from the reference, a non-polar structure halfway to the reversed crystal, on the one branch that the Berry phase follows over 7 points of a path from there to the crystal, which are interpolated and not relaxed. It is the charge that this route carries, and one that moves other atoms, or turns whole molecules, can give another size or the opposite sign.", "No switching field is given, since that needs a clear barrier, and a polarisation that is sizeable and grows steadily all along the path.", "The path has a gap at every point that was calculated.", "The remaining notes are on the crystal's structure and ground state.", "The magnetic order is undecided, since the lowest states are too close to rank with confidence."]}, "run_times": {"this_property": ["r²SCAN+U relaxation (40 atoms, 24 k-points, spin-polarised, 9 steps): 3.3 min on 16 vCPUs (Intel Xeon).", "r²SCAN+U single point (40 atoms, 96 k-points, spin-polarised): 62 s on 16 vCPUs (Intel Xeon).", "r²SCAN+U single point with band energies, 2 runs (40 atoms, 96 k-points, spin-polarised): 74 s (bands at 30 k-points) and 2.0 min (bands at 72 k-points) on 16 vCPUs.", "r²SCAN+U single point with Berry-phase polarisation, 7 runs (40 atoms, 45 k-points, spin-polarised): 1.7 to 3.8 min each on 16 vCPUs, summing to 22 min.", "Together these used 7.8 vCPU-hours."]}}